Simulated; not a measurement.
{"formula": "MnNi5", "space_group": "P4/mmm", "property": "magnetic ground state among collinear orders", "method": {"name": "r²SCAN", "program": "dft", "known_error": "On metals of V to Ni other than oxides and halides in our tests, it told rightly whether a magnet has a net moment or is an antiferromagnet in 82 of 96, made strong magnets' net moments 14% too large on average, and gave moments to 13 of 22 that have no magnetic order. Its competing phases and elements may have used any of our builds. Put on one zero, their energies agreed within 0.13 meV per atom in nine of ten, but about one magnetic run in fifty ended in another state."}, "notes": ["The moments are spins alone, and a site's is that within a sphere whose radius is about 0.4 of its atom's shortest bond.", "A label such as Ni1 counts that element's sites, in the structure's order.", "The polarisation is averaged over about 0.1 eV.", "Moments that are too large can reverse the polarisation's sign, as they do in iron.", "In our tests r²SCAN made most magnetic metals' net moments too large, a few by over half. A weak moment can be several times too large, and even a large one may not be real."], "caution": "Some of these results are doubtful; see the notes after them.", "structure": {"cell": {"a": 2.503, "c": 10.479}, "sites": [["Mn", "1a", 0, 0, 0], ["Ni", "1d", 0.5, 0.5, 0.5], ["Ni", "2g", 0, 0, 0.3379], ["Ni", "2h", 0.5, 0.5, 0.1746]], "relaxed_in": "r²SCAN", "starting_structure": "a calculated one from the Alexandria database"}, "values": {"magnetic_order": "ferrimagnetic", "kind_of_order_is_decided_in_this_method": false, "net_moment_μB_per_formula_unit": 0.13, "magnetisation_T": 0.022, "site_moments_μB": {"Mn": [3.49, -3.49], "Ni1": [0.87, -0.83], "Ni2": {"from": -0.87, "to": 0.9}, "Ni3": [0.5, -0.44]}, "spin_polarisation_at_fermi_level_percent": 2, "list_of_orders": [{"order": "spins opposed in all of the Mn–Mn pairs at 2.54 Å and all at 10.28 Å", "energy_meV_per_magnetic_atom": -18.5}, {"order": "the ground state's order (spins opposed in all of the Mn–Mn pairs at 2.54 Å and half at 10.28 Å)", "energy_meV_per_magnetic_atom": -17.2}, {"order": "parallel spins", "energy_meV_per_magnetic_atom": 0}, {"order": "spins opposed in none of the Mn–Mn pairs at 2.54 Å and all at 10.28 Å", "energy_meV_per_magnetic_atom": 50}]}, "ground_state": {"method": "r²SCAN", "program": "dft", "energy_above_hull_meV_per_atom": 80}, "notes_on_the_results": {"notes": ["By their coarse meshes of k-points, the list's energies can be several meV off.", "Another structure of this formula, one from Alexandria in space group Cmmm, lies 73 meV per atom below the crystal.", "The magnetic order is undecided, since the lowest states are too close to rank with confidence. One of them has a net moment of 2.7 μB per formula unit, and the values are for another. Spins are parallel out to 2.45 Å, and opposed in all of the Mn–Mn pairs at 2.50 Å and in none of the Ni1–Ni1 pairs at 2.50 Å. That leaves out the Ni atoms with smaller moments.", "This is the lowest state found from ten collinear starts. The list's distances and energies, per magnetic atom, are from rougher runs with fewer k-points, on the structure relaxed from parallel spins. With the two compared states relaxed and with the full k-points, this state lies 23 meV per magnetic atom below parallel spins. The order that is lowest in the list ends 1.3 meV per magnetic atom above this one. The list leaves out further states, from +67 up. The atoms that count as magnetic here are all of the Mn and 3/5 of the Ni.", "In its magnetic order, a distortion shifts atoms by up to 0.04 Å, which is averaged out in the structure that is given."]}}